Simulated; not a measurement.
{"material": "amorphous Ga₈₇Mg₁₃ oxide", "family": "amorphous oxide semiconductors", "design": {"base": "Ga", "second": "Mg", "second_percent": 13, "third": null, "third_percent": 0, "fourth": null, "fourth_percent": 0}, "nominal_atomic_percent": {"Ga": 35.73, "Mg": 5.34, "O": 58.93}, "method": "One cell of this glass, which learned potentials quenched from the melt and DFT then relaxed. One cell's values scatter about the glass's. Springs kept the hot anions from pairing. So fast a quench leaves more disorder than a real glass has, and the composition may really crystallise or unmix. VASP then calculated the cells in r²SCAN+rVV10 at one k-point, without spin. A cell counts as relaxed if no force is over 0.15 eV/Å. A learned potential proposes how the ions follow a strain or a field, and directions in which it slides are pinned. That can leave one cell's modulus a fifth too high. The moduli are Voigt's averages, an upper bound. Neighbours are counted within 1.32 times the cation's usual distance to its three nearest anions, and their means are over the cations. The mean bond length averages each kind of bond's median. The formation energy is from the elements' crystals and molecules, whose runs had their own cutoff and k-meshes, with no correction. The electrons' responses are plain r²SCAN's. The spectrum is of independent electrons on a finer mesh, with the empty bands raised by HSE06's shift. Tauc's line is fitted where α is 30,000 to 200,000 per cm, and no gap is given where it ends well below the cells' lowest transitions. The index is at 633 nm, from ε∞ in a finite field, with that spectrum's dispersion.", "check_against_measurements": {"summary": "Against measurements on dense films and bulk glasses of oxides and oxynitrides, this method's mean error, and its root-mean-square error in a change, were: density 1% low and 5% (45 cases); Young's modulus 18% low and 21% (29 cases); index 1% high and 3% (34 cases); dielectric constant κ 3% low and 37% (76 cases); Tauc gap 13% low and 23% (31 cases, and 1 with no value). Over amorphous materials of all sorts, they were 1% high and 2% for 50 bond lengths, and 1% high and 13% for 53 coordination numbers. No formation energy or thermal conductivity was compared.", "properties": {"density": {"bar": "met", "least_change_taken_as_resolved": "12%"}, "Young's modulus": {"bar": "missed, with an error in a change of 21% (23% among films), against a bar of 11% and 64% for predicting no change", "least_change_taken_as_resolved": "26%"}, "refractive index": {"bar": "missed, with an error in a change of 4.1% among films, against a bar of 3.5% and 19% for predicting no change", "least_change_taken_as_resolved": "7%"}, "dielectric constant κ": {"bar": "missed, with an error in a change of 37% (45% among films), against a bar of 15% and 90% for predicting no change", "least_change_taken_as_resolved": "57%"}, "mean bond length": {"bar": "missed, with an error in a change of 2.7% among films, against a bar of 2% and 22% for predicting no change", "least_change_taken_as_resolved": "4%"}, "mean coordination number": {"bar": "missed, with an error in a change of 13% (15% among films), against a bar of 10% and 69% for predicting no change", "least_change_taken_as_resolved": "17%"}}}, "atoms_in_the_cell": {"Ga": 36, "Mg": 5, "O": 59}, "density_g_per_cm3": 4.876, "youngs_modulus_gpa": 103.16, "mean_coordination": 4.439, "mean_bond_length_angstrom": 1.894, "formation_energy_ev_per_atom": -2.096, "static_dielectric_constant": 10.134, "refractive_index": 1.848, "bulk_modulus_gpa": 96.774, "shear_modulus_gpa": 39.007, "electronic_dielectric_constant": 3.32, "hse06_gap_between_levels_at_gamma_ev": 3.722, "failures": [], "structure_from_the_learned_potential": {"cubic_cell_side_angstrom": 10.699, "positions_angstrom": {"Ga": [[9.426, 2.678, 0.595], [0.115, 7.5, 8.603], [7.478, 3.749, 6.402], [8.718, 5.062, 2.462], [0.133, 4.227, 4.826], [8.817, 10.505, 9.128], [5.705, 8.5, 8.005], [7.894, 6.74, 9.276], [6.273, 3.393, 1.385], [3.221, 1.458, 6.803], [1.148, 1.019, 10.211], [7.149, 3.649, 9.274], [7.211, 8.291, 3.457], [9.557, 7.785, 0.998], [2.94, 3.283, 4.079], [5.643, 2.119, 4.522], [4.634, 5.642, 7.296], [0.269, 5.342, 10.506], [5.062, 9.755, 5.03], [10.387, 0.023, 2.284], [6.761, 9.466, 0.438], [10.037, 7.311, 4.228], [1.781, 8.597, 0.6], [0.733, 0.992, 5.174], [4.5, 1.061, 2.246], [4.041, 2.889, 9.268], [5.87, 0.908, 7.773], [2.081, 9.14, 3.755], [2.067, 4.571, 7.382], [5.57, 5.41, 3.742], [7.683, 6.567, 6.066], [2.985, 5.989, 9.922], [4.027, 10.337, 10.029], [8.752, 2.041, 3.756], [0.457, 10.079, 7.535], [2.862, 3.433, 1.031]], "Mg": [[2.645, 6.289, 4.411], [9.771, 4.346, 7.948], [3.062, 8.794, 6.865], [4.324, 7.733, 1.81], [8.45, 9.654, 6.245]], "O": [[7.409, 2.569, 4.961], [0.493, 7.385, 10.491], [3.054, 2.307, 2.465], [1.126, 7.598, 4.186], [10.608, 0.639, 8.907], [8.059, 0.002, 0.054], [4.138, 6.3, 3.116], [6.136, 5.068, 6.449], [2.095, 10.69, 6.695], [1.04, 10.663, 3.631], [8.047, 8.001, 10.621], [6.145, 8.573, 1.973], [10.174, 10.677, 6.077], [8.717, 5.078, 6.268], [10.27, 3.695, 10.003], [6.714, 6.722, 4.436], [2.285, 2.08, 5.268], [4.736, 3.771, 4.277], [3.332, 7.533, 0.061], [4.127, 0.814, 8.631], [4.6, 0.531, 4.016], [5.019, 9.822, 6.9], [1.329, 8.399, 7.629], [1.709, 4.592, 3.897], [3.501, 8.715, 4.902], [6.799, 5.375, 9.607], [8.898, 7.865, 2.811], [9.102, 3.25, 2.35], [4.288, 7.396, 7.71], [4.945, 0.111, 0.819], [5.786, 2.594, 8.709], [7.62, 2.917, 0.203], [9.771, 5.477, 3.919], [2.814, 8.957, 2.116], [6.066, 2.051, 2.614], [3.149, 5.459, 6.181], [7.223, 7.544, 7.666], [2.515, 2.237, 10.363], [5.53, 9.197, 9.695], [9.587, 6.14, 8.821], [0.468, 4.271, 6.614], [9.003, 7.846, 5.608], [6.863, 9.486, 4.813], [6.835, 4.887, 2.402], [1.463, 5.699, 8.809], [7.5, 0.027, 7.768], [0.063, 9.198, 1.356], [4.662, 3.49, 0.467], [10.325, 2.452, 4.641], [4.045, 4.875, 8.914], [5.054, 1.713, 6.274], [9.617, 9.03, 8.295], [8.257, 3.088, 7.927], [2.806, 2.936, 7.818], [0.004, 1.353, 0.966], [2.189, 10.113, 10.233], [9.62, 5.868, 1.082], [2.027, 5.0, 0.614], [8.845, 0.37, 3.132]]}}, "structure_relaxed_by_dft": {"cubic_cell_side_angstrom": 10.679, "positions_angstrom": {"Ga": [[9.394, 2.645, 0.587], [0.132, 7.45, 8.571], [7.474, 3.715, 6.391], [8.691, 5.05, 2.448], [0.1, 4.231, 4.826], [8.816, 10.489, 9.115], [5.709, 8.485, 7.99], [7.879, 6.74, 9.266], [6.25, 3.385, 1.392], [3.217, 1.444, 6.802], [1.142, 1.028, 10.182], [7.123, 3.657, 9.256], [7.209, 8.301, 3.454], [9.546, 7.774, 0.982], [2.919, 3.295, 4.085], [5.617, 2.11, 4.508], [4.644, 5.634, 7.279], [0.262, 5.323, 10.481], [5.054, 9.728, 5.02], [10.371, 0.02, 2.29], [6.743, 9.502, 0.453], [10.026, 7.318, 4.208], [1.782, 8.589, 0.603], [0.728, 0.998, 5.181], [4.47, 1.043, 2.243], [4.024, 2.881, 9.267], [5.864, 0.905, 7.765], [2.101, 9.141, 3.749], [2.082, 4.558, 7.36], [5.553, 5.412, 3.748], [7.691, 6.538, 6.052], [2.984, 5.993, 9.893], [4.016, 10.294, 10.006], [8.722, 2.017, 3.745], [0.455, 10.035, 7.514], [2.845, 3.442, 1.05]], "Mg": [[2.639, 6.288, 4.393], [9.768, 4.301, 7.945], [3.068, 8.77, 6.851], [4.329, 7.727, 1.799], [8.43, 9.639, 6.23]], "O": [[7.389, 2.543, 4.952], [0.496, 7.367, 10.468], [3.034, 2.298, 2.474], [1.137, 7.597, 4.163], [10.586, 0.65, 8.871], [8.07, 0.045, 0.07], [4.122, 6.298, 3.097], [6.147, 5.055, 6.429], [2.089, 10.652, 6.67], [1.045, 10.655, 3.632], [8.029, 8.019, 10.598], [6.127, 8.589, 1.981], [10.138, 10.654, 6.069], [8.731, 5.038, 6.244], [10.264, 3.657, 9.976], [6.699, 6.732, 4.434], [2.277, 2.089, 5.278], [4.722, 3.77, 4.268], [3.337, 7.538, 0.059], [4.11, 0.802, 8.608], [4.558, 0.516, 4.012], [5.002, 9.799, 6.888], [1.335, 8.351, 7.578], [1.683, 4.601, 3.884], [3.507, 8.669, 4.896], [6.752, 5.386, 9.582], [8.89, 7.875, 2.795], [9.079, 3.232, 2.345], [4.276, 7.381, 7.721], [4.961, 0.14, 0.791], [5.768, 2.59, 8.693], [7.593, 2.924, 0.203], [9.74, 5.486, 3.899], [2.846, 8.988, 2.104], [6.053, 2.028, 2.61], [3.165, 5.442, 6.146], [7.225, 7.525, 7.642], [2.511, 2.238, 10.362], [5.533, 9.179, 9.679], [9.563, 6.096, 8.811], [0.476, 4.257, 6.61], [9.003, 7.838, 5.607], [6.865, 9.49, 4.82], [6.812, 4.879, 2.406], [1.458, 5.701, 8.779], [7.483, 0.003, 7.764], [0.08, 9.176, 1.363], [4.642, 3.514, 0.474], [10.286, 2.447, 4.647], [4.028, 4.858, 8.886], [5.048, 1.71, 6.263], [9.614, 8.993, 8.302], [8.247, 3.059, 7.928], [2.778, 2.914, 7.824], [0.015, 1.346, 0.973], [2.173, 10.095, 10.195], [9.577, 5.851, 1.056], [2.015, 5.008, 0.61], [8.809, 0.334, 3.129]]}}, "run_times": ["melt and quench on the learned potential PET-MAD-S 1.6 (with VASP's single points, to correct its pressure), 6 runs (100 to 102 atoms): 1,604 to 2,469 s each on 16 vCPUs (AMD EPYC, Intel Xeon).", "r²SCAN+rVV10 relaxation in VASP, 6 runs (100 to 102 atoms): 449 to 2,394 s each on 16 vCPUs (AMD EPYC, Intel Xeon).", "r²SCAN response to a field in VASP, 4 runs (100 to 102 atoms): 1,132 to 2,991 s each on 16 vCPUs (AMD EPYC, Intel Xeon).", "r²SCAN+rVV10 force constants in VASP, 4 runs (100 to 102 atoms): 754 to 2,404 s each on 16 vCPUs (AMD EPYC, Intel Xeon).", "r²SCAN+rVV10 elastic constants in VASP, 6 runs (100 to 102 atoms): 1,659 to 3,484 s each on 16 vCPUs (AMD EPYC, Intel Xeon).", "HSE06 levels in VASP, 4 runs (100 to 102 atoms): 273 to 695 s each on 16 vCPUs (AMD EPYC, Intel Xeon).", "r²SCAN optical spectrum in VASP, 4 runs (100 to 102 atoms): 1,388 to 3,761 s each on 16 vCPUs (AMD EPYC, Intel Xeon)."]}